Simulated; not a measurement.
{"formula": "V2ZnAl", "space_group": "P4/mmm", "property": "magnetic ordering temperature, exchange couplings and magnons", "method": {"name": "r²SCAN linear response, with a classical Monte Carlo", "program": "The DFT code and UppASD 6.0.2"}, "notes": ["The spins are turned slightly, with all the electrons free to relax, and the energy is mapped on E = −Σ J e·e over pairs of unit vectors, so a positive J favours parallel spins.", "The Curie–Weiss temperature is much rougher than an ordering temperature, and can have the wrong sign where couplings compete.", "A coupling's neighbours are the number of such pairs that an atom of its first site has, on average.", "The remaining notes are on the crystal's structure and ground state.", "r²SCAN can give a metal moments that are too large, or that the real one lacks, and can choose the wrong order.", "r²SCAN's large moments on V made several metals' volumes over 5% too large in our tests."], "caution": "Some of these results are doubtful; see the notes after them.", "values": {"neel_temperature_K": 1650, "mean_field_temperature_K": 2140, "curie_weiss_temperature_K": -2000, "model_keeps_the_order": true, "magnon_bandwidth_meV": 742, "fastest_magnon_speed_km_per_s": 230, "slowest_magnon_speed_km_per_s": 180, "mean_spins_with_what_they_induce_μB": {"V": 1.71}, "chief_couplings": [{"pair": "V–V", "distance_Å": 2.64, "neighbours": 4, "spins": "opposed", "J_meV": -107.7}, {"pair": "V–V", "distance_Å": 3.74, "neighbours": 4, "spins": "parallel", "J_meV": -22.2}, {"pair": "V–V", "distance_Å": 4.07, "neighbours": 2, "spins": "opposed", "J_meV": 11.7}, {"pair": "V–V", "distance_Å": 4.85, "neighbours": 8, "spins": "parallel", "J_meV": 11.0}, {"pair": "V–V", "distance_Å": 5.28, "neighbours": 4, "spins": "parallel", "J_meV": 14.2}, {"pair": "V–V", "distance_Å": 5.52, "neighbours": 8, "spins": "opposed", "J_meV": -10.0}]}, "structure": {"cell": {"a": 3.736, "c": 4.069}, "sites": [["V", "2e", 0, 0.5, 0.5], ["Zn", "1a", 0, 0, 0], ["Al", "1c", 0.5, 0.5, 0]], "relaxed_in": "r²SCAN", "starting_structure": "a calculated one from the Alexandria database"}, "ground_state": {"method": "r²SCAN", "program": "dft", "energy_above_hull_meV_per_atom": 0, "magnetic_order": "antiferromagnetic"}, "notes_on_the_results": {"notes": ["The state that began with all its spins parallel has lost its moments, and lies 133 meV per spin above this order in r²SCAN, which is far less than parallel spins do in the model. So its spins don't follow the model, and none of these values can be relied on.", "In this calculation it is a metal.", "All of one atom's couplings add up to: V +554 meV. In such a sum each counts as positive where it favours this order. The model fades them out between 12 and 24 Å, and each sum is of the faded ones, though the chief couplings are given whole. In the model, parallel spins lie 535 meV per spin above this order, with the structure held.", "In the model this order is stable against every small turn, so no spiral, canting or other order lies lower.", "The magnons are from linear spin-wave theory without anisotropy. The higher magnons would be broadened by the electrons' spin flips.", "The response is on a k-mesh of 1,014 points, with a smearing of 0.1 eV.", "A metal's distant couplings converge slowly. In our test on 142 metals of up to 16 atoms, by the force theorem, a k-mesh 1.5 times as fine, with the couplings faded out by 36 Å, changed the mean-field temperature by a median 1%. It changed those stiffnesses and magnon speeds that we would give as values by a median 3%, and one in ten by over 14%, and it reversed the order's stability against small turns in 9 of the metals."]}, "run_times": {"this_property": ["r²SCAN single point (8 atoms, 128 k-points, spin-polarised, light settings): 4 s on 4 vCPUs (AMD EPYC).", "r²SCAN single point with exchange couplings (8 atoms, 1,014 k-points, spin-polarised): 16 min on 4 vCPUs (Intel Xeon).", "UppASD, classical Heisenberg Monte Carlo temperature scan with the model's ground state and spin waves (4 spins and 4,044 couplings per cell, supercells of some thousands of spins): 7.9 min on 4 vCPUs (AMD EPYC).", "Together these used 96 vCPU-minutes."]}}